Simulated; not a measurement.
{"formula": "Li4SrYb2P4", "space_group": "Immm", "property": "relaxed structure and formation energy", "method": {"name": "r²SCAN", "program": "dft", "known_error": "On compounds other than oxides and halides in our tests, it missed measured formation enthalpies by 0.06 eV per atom and volumes by 1.6% on average. Its competing phases and elements may have used any of our builds. Put on one zero, their energies agreed within 0.13 meV per atom in nine of ten, but about one magnetic run in fifty ended in another state."}, "notes": ["A learned potential took the relaxation's first steps, and DFT finished it. No distortion of lower symmetry was looked for, except any that an order of spins or orbitals brings, so the crystal may be unstable against one.", "The values with spin–orbit coupling rest on a further run, with no atom moved and the spins started along c. All the others leave it out.", "The hull is built from a list of measured and predicted phases of these elements, in the same method. Most of those were relaxed by a learned potential and then loosely by DFT, which in a few left the potential's cell as it was.", "The states at the Fermi level are averaged over about 0.1 eV.", "A label such as P1 counts that element's sites, in the structure's order.", "Our list of phases has no other structure of this formula, so none was compared.", "r²SCAN binds trivalent Yb too weakly, by about 0.6 eV for each Yb atom beyond its usual error, and divalent YbCl₂ by 0.4, in our tests against measurement.", "r²SCAN puts ytterbium's filled 4f states too high, which often closes a gap, and then makes its magnetic order unreliable."], "caution": "Some of these results are doubtful; see the notes after them.", "structure": {"cell": {"a": 4.121, "b": 6.988, "c": 13.971}, "sites": [["Li", "8l", 0, 0.3068, 0.3216], ["Sr", "2a", 0, 0, 0], ["Yb", "4j", 0.5, 0, 0.3756], ["P", "4h", 0, 0.17, 0.5], ["P", "4i", 0, 0, 0.2223]], "relaxed_in": "r²SCAN", "before_relaxation": {"source": "a calculated one from the Open Quantum Materials Database", "space_group": "Immm", "cell": {"a": 4.202, "b": 6.734, "c": 13.994}, "sites": [["Li", "8l", 0, 0.3032, 0.3227], ["Sr", "2a", 0, 0, 0], ["Yb", "4j", 0.5, 0, 0.3714], ["P", "4h", 0, 0.1669, 0.5], ["P", "4i", 0, 0, 0.2173]]}}, "values": {"formation_energy_eV_per_atom": -1.104, "energy_above_hull_meV_per_atom": 38, "cohesive_energy_eV_per_atom": 3.44, "band_gap_eV": 0.0, "states_at_fermi_level_per_eV_per_atom": 0.52, "unenhanced_sommerfeld_coefficient_mJ_per_K2_per_mol_of_atoms": 1.22, "density_g_per_cm3": 4.83, "volume_Å3_per_atom": 18.29, "magnetic_order": "ferromagnetic", "kind_of_order_is_decided_in_this_method": false, "net_moment_μB_per_formula_unit": 0.32, "formation_energy_with_spin_orbit_eV_per_atom": -1.104, "band_gap_with_spin_orbit_eV": 0.0, "states_at_fermi_level_with_spin_orbit_per_eV_per_atom": null, "dimensions_of_bonding": 3, "is_polar": false, "nearest_neighbours_Å": {"P–P": 2.38, "Li–P": 2.54, "Yb–P": 2.95, "Sr–P": 3.09}, "neighbours": {"Li": "4 P (2 at 2.54, 1 at 2.55 and 1 at 2.67 Å), 3 Li (1 at 2.70 and 2 at 2.98 Å) and 3 Yb at 3.07 Å [LiP₄ tetrahedron, angles 102 to 115°]", "Sr": "6 P (4 at 3.09 and 2 at 3.11 Å) [SrP₆ octahedron, angles 84 to 96°]", "Yb": "6 P (4 at 2.95 and 2 at 2.97 Å), 6 Li at 3.07 Å and 1 Yb at 3.48 Å [2 more P at 3.75 Å]", "P1": "1 P at 2.38 Å, 2 Li at 2.67 Å, 4 Yb at 2.95 Å and 2 Sr at 3.09 Å", "P2": "6 Li (4 at 2.54 and 2 at 2.55 Å), 2 Yb at 2.97 Å and 1 Sr at 3.11 Å"}, "shortest_distances_of_other_pairs_Å": {"Li–Sr": 3.5, "Sr–Yb": 3.9}, "lowest_mixture_of_other_formulas": [{"formula": "Li7Yb4P6", "space_group": "C2/m", "share_of_atoms": 0.618, "formation_energy_eV_per_atom": -1.121, "structure_is_by_analogy": true}, {"formula": "Li4Sr3P4", "space_group": "Immm", "share_of_atoms": 0.2, "formation_energy_eV_per_atom": -1.089, "structure_is_by_analogy": true}, {"formula": "LiSrP", "space_group": "P6_3/mmc", "share_of_atoms": 0.109, "formation_energy_eV_per_atom": -1.156, "structure_is_from": "the Materials Project"}, {"formula": "YbP", "space_group": "Fm-3m", "share_of_atoms": 0.073, "formation_energy_eV_per_atom": -1.438, "structure_is_from": "the Materials Project"}], "energy_above_that_mixture_meV_per_atom": 38}, "notes_on_the_results": {"notes": ["Through its 4 P, Li shares edges with 3 Li, 2 Sr and 3 Yb, and corners with 10 Li (Li–P–Li 109 to 152°), 1 Sr and 4 Yb. Through its 6 P, Sr shares edges with 8 Li, 2 Sr and 4 Yb, and corners with 4 Li and 12 Yb. Through its 6 P, Yb shares faces with 3 Yb, edges with 6 Li, 2 Sr and 2 Yb, and corners with 8 Li and 6 Sr.", "The formation energy is relative to bcc Li, fcc Sr (ferromagnetic in r²SCAN, unlike the real metal; the moments lower that metal by about 8 meV per Sr atom), fcc Yb and black P (measured enthalpies usually start from red P or else from white P, which lies higher).", "The magnetic order is undecided, since the lowest states are too close to rank with confidence. DFT often gives a metal weak moments that the real one lacks, so this one's may not be real.", "Spin–orbit coupling takes its largest spin moment from 0.19 to 0.10 μB.", "Its moment on Yb probably comes from its 4f states lying too high, since divalent Yb has none.", "No value is given for the states at the Fermi level with spin–orbit coupling, since the states vary too steeply with energy there for an average to describe them."]}, "run_times": {"relaxation_and_ground_state": ["The learned potential PET-MAD, first guess at the structure, which DFT may not use (11 atoms): 8 s on 4 vCPUs (Intel Xeon).", "r²SCAN single point, 5 runs (11 atoms): from 5 s (160 k-points, light settings) to 9 s (192 k-points, spin-polarised, light settings) on 4 vCPUs (AMD EPYC), summing to 37 s.", "r²SCAN single point, 13 runs (spin-polarised): from 4 s (11 atoms, 240 k-points, light settings) to 66 s (22 atoms, 240 k-points) on 16 vCPUs, summing to 4.1 min.", "r²SCAN relaxation (11 atoms, 192 k-points, spin-polarised, 6 steps): 20 s on 16 vCPUs (Intel Xeon).", "r²SCAN single point with band energies (11 atoms, 480 k-points, bands at 171 k-points, spin-polarised): 23 s on 16 vCPUs (Intel Xeon).", "r²SCAN single point with density of states (11 atoms, 135 k-points, 1,080-point k-mesh for the density of states, spin-polarised): 20 s on 16 vCPUs (Intel Xeon).", "r²SCAN+SOC single point with density of states (11 atoms, 135 k-points, 1,080-point k-mesh for the density of states): 63 s on 16 vCPUs (Intel Xeon).", "Together these used 1.7 vCPU-hours."]}}